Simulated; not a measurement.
{"formula": "GdCd4O(BO3)3", "space_group": "Cm", "property": "magnetic ground state among collinear orders", "method": {"name": "r²SCAN", "program": "dft", "known_error": "On compounds whose moments are Gd's in our tests, it told rightly whether a magnet has a net moment or is an antiferromagnet in 74 of 88, and gave a net moment to 14 of the 68 antiferromagnets. Its competing phases and elements may have used one too. Put on one zero, their energies agreed within 0.13 meV per atom in nine of ten, but about one magnetic run in fifty ended in another state."}, "notes": ["The moments are spins alone, and a site's is that within a sphere whose radius is about 0.4 of its atom's shortest bond.", "The gap in r²SCAN is typically 20 to 30% too narrow, by our tests."], "caution": "Some of these results are doubtful; see the notes after them.", "values": {"magnetic_order": "antiferromagnetic", "kind_of_order_is_decided_in_this_method": true, "net_moment_μB_per_formula_unit": 0.0, "site_moments_μB": {"Gd": [6.84, -6.84]}, "list_of_orders": [{"order": "the ground state's order (spins opposed in all of the Gd–Gd pairs at 3.53 Å, none at 7.93 Å and none at 8.80 Å)", "energy_meV_per_magnetic_atom": -2.2}, {"order": "spins opposed in all of the Gd–Gd pairs at 3.53 Å, all at 7.93 Å and half at 8.80 Å", "energy_meV_per_magnetic_atom": -2.2}, {"order": "spins opposed in all of the Gd–Gd pairs at 3.53 Å, none at 7.93 Å and all at 8.80 Å", "energy_meV_per_magnetic_atom": -2.2}, {"order": "spins opposed in half of the Gd–Gd pairs at 3.53 Å, all at 7.93 Å and half at 8.80 Å", "energy_meV_per_magnetic_atom": -1.1}, {"order": "parallel spins", "energy_meV_per_magnetic_atom": 0}]}, "structure": {"cell": {"a": 7.934, "b": 15.711, "c": 3.528, "beta": 100.12}, "sites": [["Gd", "2a", 0.0018, 0, -0.0058], ["Cd", "4b", 0.1435, 0.3874, 0.336], ["Cd", "4b", 0.2677, 0.1842, 0.6394], ["B", "2a", 0.3752, 0, 0.7082], ["B", "4b", 0.4579, 0.3036, 0.091], ["O", "2a", 0.2011, 0, 0.5849], ["O", "2a", 0.8224, 0, 0.4209], ["O", "4b", 0.0968, 0.1435, 0.0736], ["O", "4b", 0.298, 0.3255, 0.8963], ["O", "4b", 0.4614, 0.0764, 0.7691], ["O", "4b", 0.4797, 0.232, 0.3158]], "relaxed_in": "r²SCAN", "starting_structure": "a measured one from the Crystallography Open Database"}, "ground_state": {"method": "r²SCAN", "program": "dft", "energy_above_hull_meV_per_atom": 6}, "notes_on_the_results": {"notes": ["By their coarse meshes of k-points, the list's energies can be several meV off.", "Spins are opposed in all of the Gd–Gd pairs at 3.53 Å. The spins form alternating (001) layers, 3.5 Å apart.", "This is the lowest state found from seven collinear starts. The list's distances and energies, per Gd, are from rougher runs with fewer k-points, on the structure relaxed from parallel spins. With the full k-points, and relaxed only where that promised a gain, this state lies 2.2 meV per Gd below parallel spins. Relaxing this order promised next to no gain, so its structure is the one to which the parallel start relaxed. The list leaves out further states, from 0.0 up."]}}